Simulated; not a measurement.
{"formula": "K3BAs2", "space_group": "C2/c", "property": "Seebeck coefficient against doping and temperature", "of": {"carriers": "holes"}, "method": {"name": "Boltzmann equation at a constant relaxation time, on HSE06's bands with spin–orbit coupling, as our own script fitted them to its levels and r²SCAN's", "program": "The DFT code and BoltzTraP2 26.3.1", "known_error": "In our only tests with gaps over 1 eV in r²SCAN, on three oxides and TiCoSb, whose gaps reach 2.2 eV, it fell short of all 14 measured coefficients, typically by a third. Our checks add no k-points between the lines that a note describes, so a value can occasionally be off by several times what they show, above all where many bands cross near an edge, as in a supercell."}, "notes": ["Each mass is that of one parabolic band with as many holes and the same conductivity or Seebeck coefficient.", "The values without an axis are for grains of all orientations side by side. In so low a symmetry the axes are the conductivity's principal ones, which are found anew at each doping and temperature.", "While one sign of carrier conducts, the coefficient depends on how the relaxation time changes with energy, and not on its length. The second set of values has scattering in proportion to the density of states, which in doped crystals missed measurements by more, nearly always falling short, and sometimes had the wrong sign.", "Doping only moves the Fermi level in the static crystal's bands, which is crude at 10²¹ per cm³. Phonon drag and polarons are left out, and whether the crystal can be so doped or so heated isn't calculated.", "The remaining notes are on the crystal's structure and ground state.", "The gap in r²SCAN+rVV10 is typically 20 to 30% too narrow, by our tests."], "structure": {"cell": {"a": 9.483, "b": 8.987, "c": 9.194, "beta": 111.88}, "sites": [["K", "4e", 0, 0.1475, 0.25], ["K", "8f", 0.2025, 0.4467, 0.982], ["B", "4e", 0, 0.7838, 0.25], ["As", "8f", 0.1324, 0.2214, 0.6424]], "relaxed_in": "r²SCAN+rVV10", "starting_structure": "a calculated one from the Materials Project"}, "values": {"net_doping_per_cm3": [1e+18, 1e+19, 1e+20, 1e+21], "seebeck_coefficient_microvolt_per_K": {"300 K": [504, 309, 138, 59], "600 K": [620, 423, 237, 102], "900 K": [693, 495, 302, 138]}, "seebeck_coefficient_with_scattering_by_density_of_states_microvolt_per_K": {"300 K": [445, 250, 80, -3], "600 K": [538, 340, 153, 19], "900 K": [601, 404, 210, 53]}, "seebeck_coefficient_by_axis_microvolt_per_K": {"best conducting": {"300 K": [503, 308, 136, 55], "600 K": [615, 417, 231, 100], "900 K": [686, 488, 295, 135]}, "second": {"300 K": [502, 306, 134, 65], "600 K": [616, 418, 233, 108], "900 K": [689, 491, 298, 143]}, "third": {"300 K": [509, 314, 145, 58], "600 K": [635, 438, 252, 101], "900 K": [708, 510, 316, 136]}}, "conductivity_over_relaxation_time_1e18_per_ohm_m_s": {"300 K": [0.024, 0.24, 2.2, 15], "600 K": [0.019, 0.19, 1.8, 13], "900 K": [0.015, 0.15, 1.5, 11]}, "conductivity_over_relaxation_time_by_axis_1e18_per_ohm_m_s": {"best conducting": {"300 K": [0.033, 0.33, 3.0, 19], "600 K": [0.026, 0.26, 2.4, 17], "900 K": [0.02, 0.2, 1.9, 14]}, "second": {"300 K": [0.022, 0.22, 1.9, 14], "600 K": [0.017, 0.17, 1.6, 12], "900 K": [0.013, 0.13, 1.3, 10]}, "third": {"300 K": [0.017, 0.17, 1.6, 13], "600 K": [0.015, 0.15, 1.4, 11], "900 K": [0.013, 0.13, 1.2, 9.7]}}, "undoped_seebeck_coefficient_microvolt_per_K": {"900 K": -577}, "undoped_seebeck_coefficient_with_scattering_by_density_of_states_microvolt_per_K": {"900 K": -580}, "undoped_seebeck_coefficient_by_axis_microvolt_per_K": {"best conducting": {"900 K": -746}, "second": {"900 K": -588}, "third": {"900 K": null}}, "undoped_conductivity_over_relaxation_time_1e18_per_ohm_m_s": {"900 K": 2.1e-05}, "undoped_conductivity_over_relaxation_time_by_axis_1e18_per_ohm_m_s": {"best conducting": {"900 K": 3.3e-05}, "second": {"900 K": 1.9e-05}, "third": {"900 K": 1.1e-05}}, "undoped_carriers_of_each_sign_per_cm3": {"900 K": 400000000000000.0}, "fermi_level_below_the_valence_band_top_eV": {"300 K": [-0.09, -0.03, 0.06, 0.22], "600 K": [-0.24, -0.12, 0.01, 0.2], "900 K": [-0.43, -0.25, -0.06, 0.16]}, "conductivity_mass_in_electron_masses": {"300 K": [1.2, 1.2, 1.3, 1.9], "600 K": [1.5, 1.5, 1.6, 2.1], "900 K": [1.9, 1.9, 1.9, 2.5]}, "seebeck_mass_in_electron_masses": {"300 K": [1.1, 1.1, 1.2, 2.0], "600 K": [1.3, 1.3, 1.4, 1.9], "900 K": [1.6, 1.6, 1.6, 1.8]}, "highest_power_factor_over_relaxation_time_1e10_W_per_m_K2_s": {"300 K": 5.1, "600 K": 14, "900 K": 22}, "doping_at_that_power_factor_per_cm3": {"300 K": 1e+21, "600 K": 7e+20, "900 K": 8e+20}, "seebeck_coefficient_at_that_power_factor_microvolt_per_K": {"300 K": 60, "600 K": 121, "900 K": 154}, "with_a_coefficient_of_at_least_100_microvolt_per_K": {"highest_power_factor_over_relaxation_time_1e10_W_per_m_K2_s": {"300 K": 4.2}, "doping_at_that_power_factor_per_cm3": {"300 K": 2e+20}, "seebeck_coefficient_at_that_power_factor_microvolt_per_K": {"300 K": 101}}, "gap_of_these_bands_eV": 2.04}, "ground_state": {"method": "r²SCAN+rVV10", "program": "dft", "energy_above_hull_meV_per_atom": 0, "magnetic_order": "none"}, "notes_on_the_results": {"notes": ["The bands are r²SCAN's, corrected by a fit to HSE06's own levels at 36 k-points. Near the edges the fit misses a point that is left out of it by about 5 meV, on average.", "The bands have a gap of 2.04 eV, against a gap of 1.81 eV in r²SCAN with spin–orbit coupling.", "Within 0.3 eV of their top, the valence bands have maxima at the zone-boundary point k = (0, 1, 0) (one valley) and at the zone-boundary point k = (0, 1, 0) (one valley, 0.19 eV lower). Here k is in the reciprocal axes of the conventional cell. Valleys with a barrier of under 15 meV between them count as one. Where two bands cross, the interpolation can make the crossing look like a valley.", "The sums count the calculated bands' states within 1.2 eV of the band edges, with BoltzTraP2's limit on the Fermi function's argument (fd._FD_XMAX) set to 60. For the second set, our script finds the mean squared velocity at each energy in bins of 0.005 meV, on up to eight randomly shifted k-meshes.", "BoltzTraP2 interpolated the bands from 716 k-points that symmetry leaves distinct, and misses further points near the edges by about 1 meV. The crystal's lattice planes lie up to 8.5 Å apart, so each k-point near a band edge was put on a line of 16 across the zone, at right angles to those planes. As a check, the sums were repeated with lines of half as many, and with a Fourier series that is smoother from one line to the next, each time with other random shifts. That changes the given tables of Seebeck coefficients and conductivities by 4% or less, with a coefficient's size taken as at least 86 μV/K and at most 500. Any that it changes by over 5%, or doesn't give, is null, as is an axis's coefficient wherever its conductivity is. So is any mass or power factor that rests on one, or itself changes by over 10%, or whose best doping isn't settled.", "The undoped values hang on the gap, and the coefficient above all on the assumption that electrons and holes have the same relaxation time. At 900 K they hold only for a perfect crystal, since a real one's defects can outnumber so few carriers. At 300 and 600 K so few carriers cross the gap that they aren't given.", "The highest power factor is sought among the dopings of 10¹⁷ to 10²¹ per cm³ that give the coefficient the carriers' own sign, and leave the Fermi level within 0.5 eV of the gap. At 300 K its coefficient is under 100 μV/K in size, so the carriers' own conduction of heat would leave a poor thermoelectric."]}, "run_times": {"this_property": ["r²SCAN single point, 2 runs (12 atoms): 8 s (32 k-points) and 21 s (128 k-points) on 4 vCPUs (AMD EPYC).", "r²SCAN single point with band energies (12 atoms, 32 k-points, bands at 72 k-points): 10 s on 16 vCPUs (AMD EPYC).", "r²SCAN single point with band energies, 2 runs (12 atoms, 32 k-points): 11 s (bands at 15 k-points) and 15 s (bands at 21 k-points) on 4 vCPUs (AMD EPYC).", "r²SCAN+SOC single point with band energies, 8 runs (12 atoms, 32 k-points): from 6 s (bands at 12 k-points) to 66 s (bands at 100 k-points) on 16 vCPUs, summing to 4.0 min.", "Gaussian-process model of a hybrid's correction to the bands, 3 runs: 1 to 2 s each on 4 vCPUs (AMD EPYC), summing to 4 s.", "HSE06+SOC single point with band energies, 2 runs (12 atoms, 12 k-points, light settings): 56 s (bands at 12 k-points) and 71 s (bands at 18 k-points) on 16 vCPUs (AMD EPYC).", "r²SCAN+SOC single point with band energies, 5 runs (12 atoms, 32 k-points): from 71 s (bands at 103 k-points) to 2.2 min (bands at 104 k-points) on 16 vCPUs (Intel Xeon), summing to 8.3 min.", "BoltzTraP2, band interpolation and Boltzmann transport, 3 runs (12 atoms, 8 bands): from 9 s to 9 s (both of those: 716 irreducible k-points) on 4 vCPUs (Intel Xeon), summing to 27 s.", "BoltzTraP2, band interpolation and search for valleys (12 atoms, 8 bands, 204 irreducible k-points): 2 s on 4 vCPUs (Intel Xeon).", "Together these used 4.0 vCPU-hours."]}}